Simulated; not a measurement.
{"capacitor": "A film of wurtzite Al₀.₆₇Sc₀.₃₃N (0001), 12 cation planes thick, at the polar bulk's lattice, between Pt(111) electrodes", "model": "It's a periodic stack at 0 K, which starts as one domain with abrupt, coherent interfaces, though the search may move their outermost anions. One slab of the electrode joins the film's top to the next image's bottom, which shorts the capacitor. The cell's area is 27.6 Å², each plane has 3 of the film's cations, and the electrodes are strained onto it. The alloy is one ordered arrangement, with the same composition in every layer, and its rarer cations in zigzag chains of neighbours across the film, so its gap can differ from a random alloy's. Unless a change is named, the film starts stoichiometric, in whole bilayers. Polarisation is counted from the flat, layered form's, so it points to the metal-polar face.", "method": "Plane-wave PAW DFT in VASP 6.6.1 at 520 eV, with 6 irreducible k-points, Gaussian smearing of 0.15 eV and no spin. For each face the learned potential PET-MAD proposed structures, from a basin-hopping search of the registry and the outermost atoms' places, at one orientation of the electrode. Where it found several low ones, they were ranked by three DFT steps each, in a film of 6 cation planes whose middle was held as in the bulk. The whole stack's atoms and its third cell vector were then relaxed in r²SCAN+rVV10, with PET-MAD proposing the steps. Every other method is a single point on that structure. A barrier is the distance from the Fermi level to the film's band edge, extrapolated to its outermost cations along the straight line of the electrostatic potential at its middle's atoms, whose slope is the field. In a polar (001) fluorite that line is fitted with a tail from each face, which falls to 31% a plane, so its field is the one that the middle would have without the faces' distortions. r²SCAN+rVV10's edges are those of a crystal that repeats the film's middle, on a Γ-centred mesh and without spin–orbit coupling. Each other method's edges are those, moved by its difference from r²SCAN+rVV10 in the bulk. r²SCAN+rVV10, PBEsol, LDA and RPBE, whose gaps are too small, are each self-consistent in the whole stack, as is TASK, whose gap is wider. The values with HSE06's edges keep r²SCAN+rVV10's potential and Fermi level in the stack. The polarisation is the Berry phase of the crystal that repeats the middle, and the displacement field adds the electrons' response to the film's field, by PBEsol's optical permittivity. A layer's offset is null where it lacks a fifth or more of the bulk's anions. A contact is a pair within 1.2 times the sum of its covalent radii, and isn't a bond where anions lie between two metals.", "known_errors": "These ideal interfaces miss our marks against measured ones, which are rough, oxidised and full of defects. Our 52 barriers with HSE06's edges are a mean of 0.6 eV (28%) off, counting three that we couldn't calculate as wholly wrong, and their changes between electrodes 0.47 eV (94%), with 71% of signs right. In GaN the Fermi level always came out too near the valence band, by up to 1.2 eV. In our own tests, HSE06 in the whole stack differed from its edges alone by a mean of 0.15 eV, and by up to 0.7 (25%). An electrode twice as thick moved two stacks' barriers by up to 0.07 eV (3%), and Quantum ESPRESSO matched VASP's PBEsol barriers to a mean of 0.01 eV (under 1%). The barriers' changes on switching also miss our mark. Eight are a mean of 0.7 eV (130%) from measured ones, which is worse than guessing no change. SrRuO₃'s screening length on BaTiO₃ is 2.1 and 3.4 times two measured ones. An electrode twice as thick moved two stacks' changes by 0.05 eV (14 and 10%). Faces of nearly the same energy can have very different barriers, and the search can miss a lower one. Between HfO₂, Hf₀.₅Zr₀.₅O₂ and ZrO₂ on one electrode, beyond the usual shift between those films, 30% of the barriers differed by over 0.25 eV (14% of their mean), and the worst by 2.5 eV, which can reverse the change on switching. So such a difference may come from the face that was found, and not from the film or electrode.", "numerical_checks": "The relaxation took 4 DFT points, and left a largest force of 0.013 eV/Å. A single point with spin ended with moments of up to 0.20 µB, on Pt, and an energy 0.012 eV a cell lower. A finer k-mesh moves PBEsol's barriers by up to 0.014 eV (0.5% of its gap), and the voltage across the film from 0.310 to 0.308 V (by 0%). Spin moves r²SCAN+rVV10's barriers by up to 0.004 eV (0.1% of its gap), and the voltage across the film from 0.328 to 0.328 V (by 0%).", "the_film's_bulk": {"lattice": "stress-free", "atoms_in_its_cell": 12, "that_cell's_r²SCAN+rVV10_edges_A": [5.636, 5.657, 4.96], "angles_deg": [90.0, 90.0, 119.9], "gaps_eV": {"r²SCAN+rVV10": 3.28, "PBEsol": 2.8, "LDA": 2.75, "RPBE": 2.94, "TASK": 3.93, "HSE06": 4.2}, "the_polar_phase's_r²SCAN+rVV10_polarisation_across_the_film_uC_per_cm2": 106.3, "its_PBEsol_optical_permittivity": 5.7}, "the_electrodes": {"crystal": "fcc Pt", "face": "Pt(111)", "r²SCAN+rVV10_bulk_a_b_c_A": [3.935, 3.935, 3.935], "principal_strains_to_fit_the_film_percent": [1.8, 1.3], "atomic_planes": 5, "atoms_in_its_first_plane": {"Pt": 4}}, "on_switching": {"about": "The downward state is the upward one inverted. Each polarity has its own lowest interfaces, so these include any change in their bonding or registry, which a real electrode may not follow. The effective screening length is ε₀ times the barrier's change over the displacement field's, and is negative where that bonding outweighs the imperfect screening.", "either_electrode": {"electron_barrier_with_the_polarisation_pointing_away_less_towards_it_eV": {"r²SCAN+rVV10": -0.33, "PBEsol": -0.31, "LDA": -0.29, "RPBE": -0.31, "TASK": -0.35, "the_methods_agree_in_sign": "yes", "PBEsol_on_a_finer_k-mesh": -0.31, "r²SCAN+rVV10_with_spin": -0.33}, "r²SCAN+rVV10_effective_screening_length_A": -0.013}}, "polarised_upwards": {"outcome": "It stays polar, with 101% of the bulk's polarisation across its middle.", "between_the_outermost_cation_planes_A": 27.4, "barriers_at_the_bottom_and_top_eV": {"HSE06's edges on r²SCAN+rVV10's line-up": {"for_electrons": [2.2, 2.53], "for_holes": [2.04, 1.71]}, "r²SCAN+rVV10": {"for_electrons": [1.86, 2.19], "for_holes": [1.46, 1.14]}, "PBEsol": {"for_electrons": [1.54, 1.85], "for_holes": [1.29, 0.98]}, "LDA": {"for_electrons": [1.51, 1.8], "for_holes": [1.28, 0.99]}, "RPBE": {"for_electrons": [1.65, 1.95], "for_holes": [1.33, 1.03]}, "TASK": {"for_electrons": [2.34, 2.69], "for_holes": [1.62, 1.27]}, "PBEsol_on_a_finer_k-mesh": {"for_electrons": [1.53, 1.84], "for_holes": [1.31, 1.0]}, "r²SCAN+rVV10_with_spin": {"for_electrons": [1.86, 2.18], "for_holes": [1.47, 1.14]}}, "upward_field_in_the_film_MV_per_cm": {"r²SCAN+rVV10": 1.2, "PBEsol": 1.1, "LDA": 1.1, "RPBE": 1.1, "TASK": 1.3}, "r²SCAN+rVV10_in_the_middle": {"upward_polarisation_of_its_structure_at_no_field_uC_per_cm2": 107.5, "upward_displacement_field_uC_per_cm2": 108.1, "strain_across_the_film_percent": 0.1}, "r²SCAN+rVV10_cation_planes_from_the_bottom": {"height_A": [0.0, 2.51, 5.0, 7.48, 9.96, 12.45, 14.93, 17.41, 19.9, 22.38, 24.86, 27.4], "cations'_offset_above_their_layer's_anions_A": [0.44, 0.52, 0.51, 0.51, 0.51, 0.51, 0.51, 0.51, 0.51, 0.51, 0.51, 0.56], "that_offset_in_the_bulk_A": [0.5, 0.5, 0.5, 0.5, 0.5, 0.5, 0.5, 0.5, 0.5, 0.5, 0.5, 0.5], "states_at_the_Fermi_level_per_eV_and_cation": [0.022, 0.0027, 0.00033, 5.1e-05, 7.6e-06, 2.7e-06, 1.2e-05, 3.5e-05, 0.00034, 0.00082, 0.01, 0.017], "cations'_mean_Bader_charge_e": [2.23, 2.23, 2.23, 2.23, 2.23, 2.23, 2.23, 2.23, 2.23, 2.23, 2.23, 2.19]}, "r²SCAN+rVV10_interfaces": {"bottom": {"outermost_cations_to_the_electrode's_first_plane_A": 2.57, "that_plane's_buckling_A": 0.4, "outermost_non-metals'_heights_beyond_those_cations_A": {"N": [0.32, 0.5, 0.5]}, "contacts_from_the_film_to_the_electrode": [{"pair": "N–Pt", "per_nm2": 10.9, "shortest_and_mean_A": [2.09, 2.12]}, {"pair": "Sc–Pt", "per_nm2": 14.5, "shortest_and_mean_A": [2.66, 3.32]}, {"pair": "Al–Pt", "per_nm2": 21.7, "shortest_and_mean_A": [3.01, 3.05]}], "Bader_charge_of_the_electrode's_nearer_half_e_per_nm2": 0.65, "outermost_non-metals'_mean_Bader_charges_e": {"N": -1.82}, "search": "PET-MAD relaxed 192 structures, and DFT tried 4. In J/m² over the chosen one they had 0.00, 0.01, 0.24, 0.23 in r²SCAN+rVV10, roughly, and 0.00, 0.07, 0.19, 0.21 on PET-MAD."}, "top": {"outermost_cations_to_the_electrode's_first_plane_A": 2.41, "that_plane's_buckling_A": 0.08, "outermost_non-metals'_heights_beyond_those_cations_A": {"N": [-0.61, -0.61, -0.46]}, "contacts_from_the_film_to_the_electrode": [{"pair": "Al–Pt", "per_nm2": 7.2, "shortest_and_mean_A": [2.54, 2.54]}, {"pair": "Sc–Pt", "per_nm2": 14.5, "shortest_and_mean_A": [2.69, 3.14]}], "Bader_charge_of_the_electrode's_nearer_half_e_per_nm2": -5.27, "outermost_non-metals'_mean_Bader_charges_e": {"N": -2.18}, "search": "PET-MAD relaxed 192 structures, and DFT tried 4. In J/m² over the chosen one they had 0.00, 0.02, 0.01, 0.26 in r²SCAN+rVV10, roughly, and 0.00, 0.01, 0.03, 0.30 on PET-MAD."}}, "r²SCAN+rVV10_structure": {"formula": "N36Sc12Al24Pt20", "cell_A": [[5.636, 0.0, 0.0], [-2.818, 4.905, 0.0], [0.247, 1.637, 41.401]], "only_these_atoms_are_printed": "those from 0.7 Å inside the outermost cations' planes to 3.7 Å outside", "atoms_x_y_z_A": "Pt 0.04 0.01 -2.83; Pt -1.27 2.33 -2.52; Pt 1.55 2.59 -2.52; Pt -0.12 4.90 -2.43; N -0.98 1.86 -0.50; N 1.84 3.07 -0.50; N 2.19 0.01 -0.32; Sc 0.04 0.01 -0.16; Al 0.09 3.25 0.08; Al 2.91 1.68 0.08; N 2.99 1.78 26.78; N 0.17 3.14 26.79; N 5.57 0.01 26.94; Al 1.96 3.25 27.39; Al -0.86 1.68 27.40; Sc 2.03 0.01 27.41; Pt 0.28 0.03 29.79; Pt -1.12 2.47 29.79; Pt 1.70 2.49 29.80; Pt 3.12 0.03 29.87"}}, "run_times": ["r²SCAN+rVV10 relaxation of the film's bulk crystal in VASP (12 atoms): 1,844 s on 32 vCPUs (AMD EPYC).", "r²SCAN+rVV10, PBEsol, LDA, RPBE, TASK band edges of the film's bulk crystal in VASP (12 atoms): 82 s on 32 vCPUs (Intel Xeon).", "HSE06 band edges of the film's bulk crystal in VASP (12 atoms): 927 s on 32 vCPUs (AMD EPYC).", "r²SCAN+rVV10 Berry phases and PBEsol optical permittivity of the film's bulk crystal in VASP (12 atoms): 672 s on 32 vCPUs (AMD EPYC).", "r²SCAN+rVV10 relaxation of an electrode's bulk crystal in VASP (4 atoms): 309 s on 16 vCPUs (AMD EPYC).", "search for an interface's structure with the learned potential PET-MAD, 2 runs (44 atoms): 231 to 263 s each on 32 vCPUs (AMD EPYC, Intel Xeon).", "first relaxation of a capacitor with the learned potential PET-MAD, 8 runs (56 to 92 atoms): 16 to 23 s each on 8 vCPUs (AMD EPYC).", "r²SCAN+rVV10 relaxation of a capacitor in VASP, with steps from PET-MAD, 8 runs (56 to 92 atoms): 666 to 2,389 s each on 32 vCPUs (AMD EPYC, Intel Xeon).", "r²SCAN+rVV10 single point of a capacitor in VASP, with Bader charges by critic2 (92 atoms): 1,104 s on 32 vCPUs (AMD EPYC).", "PBEsol, LDA, RPBE single points of a capacitor in VASP (92 atoms): 829 s on 32 vCPUs (AMD EPYC).", "PBEsol single point of a capacitor in VASP (92 atoms): 766 s on 32 vCPUs (Intel Xeon).", "r²SCAN+rVV10 single point of a capacitor with spin in VASP (92 atoms): 1,476 s on 32 vCPUs (AMD EPYC).", "TASK single point of a capacitor in VASP (92 atoms): 954 s on 32 vCPUs (AMD EPYC).", "r²SCAN+rVV10 band edges and Berry phase of a crystal that repeats the film's middle in VASP (12 atoms): 99 s on 32 vCPUs (AMD EPYC)."]}